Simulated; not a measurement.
{"formula": "Ca3Al2Si3O12", "space_group": "Ia-3d", "property": "point defect", "of": {"defect": "Mg on Al's site"}, "method": {"name": "HSE06 supercell at one k-point, with the atoms held where r²SCAN left them after a search in PBEsol, and corrected for its size", "program": "VASP 6.6.1, with our DFT code for the band gap and the permittivities, and pydefect 0.10.1 for the correction", "known_error": "Only two deep acceptors' levels were checked, which were 0.06 and 0.13 eV deeper than measured; it binds localised holes less deeply than our study in r²SCAN, by up to 2 eV in the widest gaps."}, "notes": ["Charges from +1 to −1 were calculated, in a supercell of 80 atoms whose images lie 10.3 Å apart. There, at one mean-value k-point, away from Γ, VASP relaxed nine defect structures with PBEsol, and then, with r²SCAN, the best at each charge that the defect held. A relaxation stops, often at its first step in the second functional, once it is predicted to gain under 4 meV more in the first or 8 meV in the second, and that gain is counted. One that runs out of steps may have up to 50 meV left. The size correction (after Kumagai and Oba) uses a static permittivity of 8.6.", "This Mg has no valence electron left to give once the defect's charge is −1, so at +1 the further holes are on the host's atoms. Only the nearest neighbours are listed, so longer bonds may be left out.", "The remaining notes are on the crystal's structure and ground state.", "The gap in r²SCAN is typically 20 to 30% too narrow, by our tests."], "caution": "Some of these results are doubtful; see the notes after them.", "structure": {"cell": {"a": 11.846}, "sites": [["Ca", "24c", 0.125, 0, 0.25], ["Al", "16a", 0, 0, 0], ["Si", "24d", 0.375, 0, 0.25], ["O", "96h", 0.0383, 0.0451, 0.6512]], "relaxed_in": "r²SCAN", "starting_structure": "a measured one from the Crystallography Open Database"}, "values": {"host_band_gap_eV": 7.07, "stable_charges": [1, 0, -1], "further_charges_may_be_stable": true, "transition_levels": [{"charges": "+1/0", "above_valence_band_eV": 0.58, "below_conduction_band_eV": 6.49}, {"charges": "0/-1", "above_valence_band_eV": 0.7, "below_conduction_band_eV": 6.36}]}, "ground_state": {"method": "r²SCAN", "program": "our DFT code", "energy_above_hull_meV_per_atom": 0, "magnetic_order": "none"}, "notes_on_the_results": {"notes": ["VASP then ran HSE06 on three of the defect's structures and on the perfect cell, with the atoms held. Those are the states that were stable in r²SCAN or might become so, and the hybrid hasn't tested any other charge. The valence-band top is the perfect cell's highest level, moved by r²SCAN's step from its k-point to the true top, and the gap of 7.1 eV is HSE06's by our DFT code.", "As the Fermi level rises through the gap, the defect's charge goes from +1 to 0, then −1. (+1/0) lies 0.58 eV above the valence-band top and 6.49 eV below the conduction-band bottom. (0/−1) lies 0.70 eV above the valence-band top and 6.36 eV below the conduction-band bottom.", "Counting from the valence-band top, the study from r²SCAN's energies, in the same gap, has (0/−1) at 1.45 eV. That study's energy at a charge of 0 isn't plain r²SCAN's, whose self-interaction tends to spread a carrier. The trapped hole's energy is taken from its orbital, as calculated in the same structure without that carrier.", "At a charge of −1, it has 6 O at 2.04 Å, where Al had 6 O at 1.92 Å. At a charge of 0, with one unpaired electron and 63% of the atoms' spin on one O, it has 6 O at 1.98 to 2.19 Å, where Al had 6 O at 1.92 Å. At a charge of +1, it has 6 O at 1.91 to 2.16 Å, where Al had 6 O at 1.92 Å, and lies 0.3 Å off the site, and one O atom has moved 0.8 Å off its site, and two O have formed a bond of 1.51 Å.", "At a charge of +1, HSE06 leaves a force of 1.0 eV/Å, net of any in the perfect cell, on an atom, so that state might gain up to some tenths of an eV by relaxing. With self-interaction taken out, the study in r²SCAN traps a hole 1.45 eV from the valence-band top, at a charge of 0. Methods can differ by half an eV or more on such a carrier, even on one structure.", "No starting structure put a second hole into the first one's distortion, so a state with two may lie lower than any here, which would deepen its level or add one.", "The charge 0 is stable by only 0.06 eV, which is within this method's error, so it may not be stable at all. In the study in r²SCAN, the last hole at a charge of +1 is bound hardly more deeply, if at all, than one that traps itself in the perfect crystal, which gains 0.77 eV with its self-interaction avoided. So it may belong or pass to the host, and that charge may not be stable. HSE06 often makes so wide a gap too narrow, by a few tenths of an eV or, in the widest, by over 2 eV, so levels may lie further from one edge or both than is given, and one just inside the true gap may be missed."]}, "run_times": {"this_property": ["Our DFT code, r²SCAN single point (80 atoms, 3×3×3 k-mesh): 8 s on 16 vCPUs (AMD EPYC).", "Our DFT code, HSE06 single point (80 atoms, 2×2×2 k-mesh): 2.9 min on 16 vCPUs (AMD EPYC).", "Our DFT code, r²SCAN single point with band energies (80 atoms, 3×3×3 k-mesh, bands at 4 k-points): 12 s on 16 vCPUs (AMD EPYC).", "Our DFT code, r²SCAN DFPT Γ-point phonons, permittivity and Born charges with their ground state (80 atoms, 3×3×3 k-mesh, further k-points of its own for the field's response): 9.0 min on 16 vCPUs (Intel Xeon).", "pydefect, finite-size charge corrections, 16 runs: 2 to 3 s each on 4 vCPUs, summing to 33 s.", "Its runs, timed or not, include those on the perfect crystal, and the semilocal search for the defect's structures."]}}